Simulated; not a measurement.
{"formula": "SrMg3Si3", "space_group": "Cmcm", "property": "relaxed structure and formation energy", "method": {"name": "r²SCAN", "program": "dft", "known_error": "On alloys and other crystals with few anions or none in our tests, it missed measured formation enthalpies by 0.05 eV per atom and volumes by 1.5% on average. Its competing phases and elements may have used one too. Put on one zero, their energies agreed within 0.13 meV per atom in nine of ten, but about one magnetic run in fifty ended in another state."}, "notes": ["A learned potential took the relaxation's first steps, and DFT finished it. No distortion of lower symmetry was looked for, except any that an order of spins or orbitals brings, so the crystal may be unstable against one.", "The hull is built from a list of measured and predicted phases of these elements, in the same method. Most of those were relaxed by a learned potential and then loosely by DFT, which in a few left the potential's cell as it was.", "The states at the Fermi level are averaged over about 0.1 eV.", "A label such as Mg1 counts that element's sites, in the structure's order.", "The formation energy is relative to fcc Sr (ferromagnetic in r²SCAN, unlike the real metal; the moments lower that metal by about 8 meV per Sr atom), hcp Mg and diamond Si.", "Our list of phases has no other structure of this formula, so none was compared."], "structure": {"cell": {"a": 4.543, "b": 30.3, "c": 4.476}, "sites": [["Sr", "4c", 0, 0.0561, 0.25], ["Mg", "4c", 0, 0.6458, 0.25], ["Mg", "4c", 0, 0.7496, 0.25], ["Mg", "4c", 0, 0.8538, 0.25], ["Si", "4c", 0, 0.1979, 0.25], ["Si", "4c", 0, 0.4048, 0.25], ["Si", "4c", 0, 0.483, 0.25]], "relaxed_in": "r²SCAN", "before_relaxation": {"source": "a calculated one, made by putting other elements into a structure from the Materials Project or the Crystallography Open Database and relaxing it with the learned potential PET-OMat", "space_group": "Cmcm", "cell": {"a": 4.549, "b": 30.428, "c": 4.488}, "sites": [["Sr", "4c", 0, 0.0556, 0.25], ["Mg", "4c", 0, 0.6459, 0.25], ["Mg", "4c", 0, 0.75, 0.25], ["Mg", "4c", 0, 0.8544, 0.25], ["Si", "4c", 0, 0.1982, 0.25], ["Si", "4c", 0, 0.4053, 0.25], ["Si", "4c", 0, 0.4834, 0.25]]}}, "values": {"formation_energy_eV_per_atom": -0.318, "energy_above_hull_meV_per_atom": 4, "cohesive_energy_eV_per_atom": 3.31, "band_gap_eV": 0.0, "states_at_fermi_level_per_eV_per_atom": 0.15, "unenhanced_sommerfeld_coefficient_mJ_per_K2_per_mol_of_atoms": 0.34, "density_g_per_cm3": 2.64, "volume_Å3_per_atom": 22.0, "magnetic_order": "none", "dimensions_of_bonding": 3, "is_polar": false, "nearest_neighbours_Å": {"Si–Si": 2.37, "Mg–Si": 2.71, "Sr–Si": 3.17}, "neighbours": {"Sr": "10 Si (2 at 3.17 and 8 at 3.40 Å) and 4 Mg (2 at 3.53 and 2 at 3.54 Å)", "Mg1 and Mg3": "4 Si at 2.71 to 2.77 Å, 5 Mg at 3.15 to 3.19 Å and 2 Sr at 3.53 to 3.54 Å", "Mg2": "4 Si (2 at 2.74 and 2 at 2.76 Å) and 6 Mg (1 at 3.15, 1 at 3.16 and 4 at 3.19 Å)", "Si1": "8 Mg at 2.73 to 2.77 Å [cube]", "Si2": "1 Si at 2.37 Å, 4 Mg (2 at 2.71 and 2 at 2.75 Å) and 4 Sr at 3.40 Å", "Si3": "3 Si (1 at 2.37 and 2 at 2.46 Å) and 6 Sr (2 at 3.17 and 4 at 3.40 Å)"}, "lowest_mixture_of_other_formulas": [{"formula": "SrMg4Si3", "space_group": "P4/mmm", "share_of_atoms": 0.762, "formation_energy_eV_per_atom": -0.32, "structure_is_by_analogy": true}, {"formula": "SrMgSi2", "space_group": "Pnma", "share_of_atoms": 0.191, "formation_energy_eV_per_atom": -0.41, "structure_is_from": "the Materials Project"}, {"formula": "Si", "share_of_atoms": 0.048}], "energy_above_that_mixture_meV_per_atom": 4}, "notes_on_the_results": {"notes": ["No moments survive from a start with parallel spins.", "Its electrons could fill whole bands, but these overlap the next by at least 0.77 eV."]}, "run_times": {"relaxation_and_ground_state": ["The learned potential PET-MAD, first guess at the structure, which DFT may not use (14 atoms): 10 s on 4 vCPUs (AMD EPYC).", "r²SCAN single point, 2 runs (14 atoms): 11 s (112 k-points, light settings) and 16 s (30 k-points, spin-polarised) on 4 vCPUs (AMD EPYC).", "r²SCAN single point, 2 runs (14 atoms): 9 s (288 k-points) and 9 s (112 k-points, spin-polarised, light settings) on 16 vCPUs (AMD EPYC).", "r²SCAN relaxation (14 atoms, 140 k-points, 5 steps): 12 s on 16 vCPUs (AMD EPYC).", "r²SCAN single point with band energies (14 atoms, 144 k-points, bands at 166 k-points): 16 s on 16 vCPUs (AMD EPYC).", "Together these used 15 vCPU-minutes."]}}